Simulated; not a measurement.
{"formula": "SrCa8Mg4", "space_group": "I4/mmm", "property": "orbital make-up of the electronic states", "method": {"name": "r²SCAN, with Löwdin's projections of the states", "program": "our DFT code", "known_error": "In our tests on 61 crystals, our DFT code and VASP agreed within 0.05 eV on a centre and 1 point on a share nine times in ten, but another choice of orbitals often changes a share by 10 to 60% of itself, and typically moves a centre by 0.1 eV, or by 0.3 for an early metal's d and 0.7 for a metal's p."}, "notes": ["Our DFT code projects the states on free atoms' orbitals, made orthogonal by Löwdin's method, and our own script averages over energy, so counts and shares are approximate.", "Densities of states are of both spins, and are converged to about 5%, except beside narrow peaks and in dips. Those at the Fermi level are averaged over about 0.1 eV, so beside a steep edge they take in its tail.", "The empty d shells of Sr and Ca are projected on for the shares, and not for the counts.", "The d shells of Sr and Ca are wide enough to take in part of the neighbours' states, so their weight at the Fermi level can be too high."], "caution": "Some of these results are doubtful; see the notes after them.", "structure": {"cell": {"a": 11.97, "c": 6.791}, "sites": [["Sr", "2a", 0, 0, 0], ["Ca", "8i", 0.3438, 0, 0], ["Ca", "8j", 0.2852, 0.5, 0], ["Mg", "8f", 0.25, 0.25, 0.25]], "relaxed_in": "r²SCAN", "starting_structure": "a calculated one from the Alexandria database"}, "values": {"states_at_the_fermi_level_per_eV_per_atom": 0.86, "mean_states_per_eV_per_atom_in_ranges_from_the_fermi_level": {"−1.5 to 0 eV": 0.66, "−0.3 to 0 eV": 0.87, "0 to 0.3 eV": 0.97, "0 to 1.5 eV": 1.13}, "shares_at_the_fermi_level_percent": {"Ca 3d": 52, "Sr 4d": 7, "the rest": 40}, "states_at_the_fermi_level_per_eV_per_atom_of_its_element": {"Sr 4d": 0.82, "Ca 3d": 0.73}}, "ground_state": {"method": "r²SCAN", "program": "our DFT code", "energy_above_hull_meV_per_atom": 49, "magnetic_order": "ferromagnetic", "kind_of_order_is_decided_in_this_method": false}, "notes_on_the_results": {"notes": ["This analysis names no shell of its elements.", "Within 1.5 eV of the Fermi level the density of states, per eV and atom and averaged over about 0.1 eV, is highest (1.27) at +1.10 eV. Within 1.5 eV of the Fermi level it is lowest (0.45) at −1.35 eV.", "The rest of the states lies in shells that aren't named, such as most elements' outer s, or in no orbital, as between the atoms. At the Fermi level it is so large that the named shells are a poor description. Most metals' empty p shells aren't projected on, so their neighbours' counts and shares take in part of that weight.", "The remaining notes are on the crystal's structure and ground state.", "The magnetic order is undecided, since no order with opposed spins was tried. DFT often gives a metal weak moments that the real one lacks, so this one's may not be real."]}, "run_times": {"this_property": ["Our DFT code, r²SCAN single point with density of states, 2 runs (13 atoms, 11×11×11 k-mesh for the density of states, spin-polarised): 99 s (6×6×6 k-mesh) and 3.1 min (9×9×9 k-mesh) on 16 vCPUs (AMD EPYC)."]}}